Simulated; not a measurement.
{"formula": "Ag3PS4", "space_group": "P-43n", "property": "barrier to an ion's migration", "of": {"ion": "Ag", "charge": 1, "mechanism": "interstitial", "path": "the easiest"}, "method": {"name": "HSE06 in a supercell, on paths from nudged elastic bands in the learned potential PET-MAD", "program": "The DFT code, with UPET 0.3.1 and ASE 3.30 for the paths", "known_error": "In our tests on 21 barriers of charged defects in insulators, nearly all of them vacancies, HSE06 missed the measured one by 0.16 eV on average and was too low in 17, where r²SCAN missed by 0.13 eV."}, "notes": ["The barrier is the least energy, above the lowest form of one isolated interstitial, at which the hops that were found join into an endless path. The energy to make the interstitial, its binding to other defects, and zero-point motion are left out.", "The supercell has 64 atoms and repeats every 12.0 Å, with the crystal's lattice held. The interstitial is made by adding Ag⁺, against a uniform background charge, so no polaron goes with it. The lattice is r²SCAN's, and HSE06's own could give another barrier. The potential has no notion of charge, so its own energies may be those of another charge.", "The potential's own figures, the hops' lengths and the size corrections come from structures that the learned potential PET-MAD relaxed and DFT didn't. The potential was trained on r²SCAN, and has no notion of charge.", "Each energy has its own size correction, for the strain between the defect and its periodic copies, which the potential finds in a cell of 256 atoms.", "HSE06 samples the supercell's whole zone with one special k-point.", "The search follows a limited number of forms and hops, and can miss a lower path.", "Fixed settings of the search for hops, unless a run says otherwise: BFGS relaxes the defect's forms to 0.015 eV/Å or for 150 steps, whichever comes first. Each hop is first relaxed halfway along, in up to 5 of the roomiest ways past the atoms in between. Only hops that may bear on a barrier, and a few more, get a band, by one of those ways. Another way gets one only if its middle lies below that band's top, so a lower way can be missed. A band starts with 5 to 9 images between its ends, and has springs of 1 eV/Å² and the improved tangent. FIRE moves it to 0.3 eV/Å or for 25 steps, and then, with its top image climbing and looser limits for the others, to 0.04 eV/Å or for 80 steps. A band that passes a resting place is split there. A top image that hasn't settled is then moved on its own, by BFGS. A hop is given up if its ends relax to other places, if over 0.12 eV/Å is left on its top image, or if an atom jumps over 2.2 Å between images. In a larger cell BFGS relaxes each form and saddle to 0.01 eV/Å or for 110 steps, with a saddle kept from moving along its unstable mode, or along its band if none is found. It counts as lost there if its fastest atom's distance to one of its 4 nearest neighbours changes by over 0.3 Å. Any band still running 120 minutes into the search is stopped, and so is any relaxation at 180 minutes.", "Fixed settings of the denser bands in PET-MAD: up to 12 hops that still have no saddle, and may decide the easiest path or the barrier that was asked for, get such bands from two starts, and keep the lower. Those have 7 to 35 images between their ends, whatever number the run has set, and springs of 5 eV/Å². FIRE moves them whole for up to 250 steps, and only then do their top images climb, by BFGS. They are given up 220 minutes into the search, and in this potential the search's other two limits on time are 180 minutes longer than usual.", "Fixed settings of DFT's correction of a hop: it takes up to 10 quasi-Newton steps, which start from the potential's force constants and move no atom over 0.2 Å. They end once the next is predicted to change the energy by under 0.02 eV, or 0.06 after the last that is allowed, and that change is added. A saddle whose first forces reach 0.15 eV/Å (rms) is also tested by a step off it, if any step is left. HSE06 takes its own such steps after the semilocal functional's, from that one's geometry and force constants wherever it has settled the cell.", "The remaining notes are on the crystal's structure and ground state.", "r²SCAN puts Cu's and Ag's filled d levels too high, so such a compound's gap is typically 0.6 to 1.1 eV too narrow, and can close."], "caution": "Some of these results are doubtful; see the notes after them.", "structure": {"cell": {"a": 6.926}, "sites": [["Ag", "6c", 0.25, 0.5, 0], ["P", "2a", 0, 0, 0], ["S", "8e", 0.1718, 0.1718, 0.1718]], "relaxed_in": "r²SCAN", "starting_structure": "a calculated one from the Open Quantum Materials Database"}, "values": {"barrier_eV": 0.13, "path_crosses_the_crystal": "in all three directions", "hops_calculated_in_DFT": [{"between": "form A and form A", "atoms_move_by_Å": [2.45, 2.44], "saddle_above_the_lowest_form_eV": 0.13}], "energy_above_the_lowest_form_eV": {"form A": 0.0, "form B": 0.2}, "neighbours_of_the_ion_that_moves_farthest": {"at_the_limiting_saddle": "4 S at 2.51 to 2.87 Å and 2 P at 3.42 to 3.80 Å", "nearest_other_atom_there": "Ag at 2.90 Å", "nearest_S_there_had_they_not_moved": "2.46 to 2.89 Å", "nearest_S_when_it_is_on_its_lattice_site": "4 at 2.62 Å"}, "size_correction_in_the_barrier_eV": -0.01, "by_the_learned_potential_alone": {"barrier_eV": 0.09, "energies_along_the_limiting_hop_without_size_correction_eV": [0.0, 0.07, 0.1, 0.08, 0.05, 0.03, 0.02], "limiting_hop_bows_by_Å": 0.2}}, "ground_state": {"method": "r²SCAN", "program": "dft", "energy_above_hull_meV_per_atom": 27, "magnetic_order": "none"}, "notes_on_the_results": {"notes": ["In PET-MAD the perfect supercell is slightly unstable: relaxed from small random shifts, its atoms end up to 0.19 Å from their sites, and its energy falls by 0.8 meV per atom, or 0.05 eV in all. The hops are those of the distorted supercell, with one of each kind standing for the rest.", "As the potential relaxes it, without DFT, the interstitial can rest in several forms. Form A is at (0.00, 0.50, 0.25), with 4 S at 2.65 Å, 4 P at 3.93 Å and 4 Ag at 2.97 Å. Form B, which is 0.11 eV higher, is a pair of Ag atoms 2.89 Å apart, in place of one on a site of Ag.", "For comparison, r²SCAN by the DFT code puts the limiting saddle 0.13 eV above the same form of the interstitial, with the same correction for the cell's size, where HSE06 has 0.13.", "On the interstitial as r²SCAN had relaxed it, HSE06 found forces of 0.14 eV/Å (rms), and took 1 step, which moved atoms by up to 0.11 Å. On the saddle as r²SCAN had relaxed it, HSE06 found forces of 0.14 eV/Å (rms), and took 1 step, which moved atoms by up to 0.10 Å.", "Of 34 candidate hops, the potential has a finished band for 11. The search dropped 5 of the 34 beforehand, for lying over about 5 eV halfway or for sliding to another resting place. With no correction for the cell's size, it has the limiting hop's top at 0.10 eV. The lowest hops that this calculation left to the potential are one from form A to form B, in which 3 atoms move, but not in step, by 2.56, 2.44 and 1.91 Å, with its top at 0.10 eV; one from form A to form B, of 1.91 Å, at 0.11 eV; one from form A to form B, in which 3 atoms move together, by 2.48, 2.45 and 1.91 Å, at 0.15 eV. Those with no finished band include one from form B to form B, in which 4 atoms move, by 2.50, 2.48, 1.91 and 1.91 Å, whose roughly relaxed middle lies at 0.12 eV.", "In the supercell the potential has 0.10 eV for the saddle that limits its own easiest path, and on the same structures, with no atom moved, a second potential, PET-OMat, has 0.14 eV.", "The remaining notes are on the crystal's structure and ground state.", "The crystal lies 27 meV per atom above another structure of this formula, a measured one (COD 1510028) in space group Pmn2_1."]}, "run_times": {"this_property": ["HSE06 single point, 7 runs: from 18 s (16 atoms, 3×3×3 k-mesh) to 66 s (65 atoms, 1 k-point, charged cell) on 16 vCPUs (AMD EPYC), summing to 6.2 min.", "r²SCAN single point, 7 runs: from 6 s (16 atoms, 3×3×3 k-mesh) to 26 s (65 atoms, 1 k-point, charged cell) on 4 vCPUs (AMD EPYC), summing to 2.6 min.", "The learned potential PET-MAD, relaxations and nudged elastic bands for an interstitial's hops, then single points of the smaller cell in PET-OMat (65 atoms, at least 11 paths, minima and saddles relaxed again with 257 atoms): 58 min on 16 vCPUs (AMD EPYC).", "The learned potential PET-MAD, finite-difference Hessian to precondition DFT's steps, 3 runs (65 atoms): 35 to 61 s each on 4 vCPUs, summing to 2.6 min.", "Together these used 17 vCPU-hours."]}}